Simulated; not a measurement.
{"formula": "GeV4Te8", "space_group": "F-43m", "property": "magnetocrystalline anisotropy and orbital moments", "method": {"name": "r²SCAN with spin–orbit coupling, by second variation with a local stand-in for r²SCAN's exchange–correlation kernel in the spins' response", "program": "dft", "known_error": "We haven't tested its orbital moments against measurements."}, "notes": ["Orbital moments are means over a site's atoms, within atomic spheres, in second variation, and positive where parallel to the atom's spin.", "The finest k-mesh has 125 points, with 188 empty bands and a smearing of 0.1 eV.", "An element's sites are numbered as they come in the structure.", "The remaining notes are on the crystal's structure and ground state.", "r²SCAN+rVV10 can give a metal moments that are too large, or that the real one lacks, and can choose the wrong order."], "caution": "The crystal's structure or ground state is in some doubt; see the notes after the results.", "values": {"anisotropy_constant_MJ_per_m3": null, "spin_magnetisation_T": 0.25, "orbital_moments_μB": {"spins along a": {"V": -0.023, "Te2": 0.012}}}, "structure": {"cell": {"a": 11.119}, "sites": [["Ge", "4a", 0, 0, 0], ["V", "16e", 0.3918, 0.3918, 0.3918], ["Te", "16e", 0.1387, 0.1387, 0.1387], ["Te", "16e", 0.6301, 0.6301, 0.6301]], "relaxed_in": "r²SCAN+rVV10", "starting_structure": "a calculated one, made by putting other elements into a structure from the Materials Project or the Crystallography Open Database and relaxing it with the learned potential PET-OMat"}, "ground_state": {"method": "r²SCAN+rVV10", "program": "dft", "energy_above_hull_meV_per_atom": 56, "magnetic_order": "ferromagnetic", "kind_of_order_is_decided_in_this_method": false}, "notes_on_the_results": {"notes": ["Spin–orbit coupling is added to the collinear state by second variation. In r²SCAN the spin moments within atomic spheres are Ge 0.04, V 1.97, Te1 −0.10, Te2 −0.16 μB.", "The crystal and its order are cubic, so to second order in the coupling no direction is favoured. The fourth-order constant that is left isn't calculated. In a metal it is usually some hundredths of a MJ/m³, but can be much more where an atom has a large orbital moment.", "The remaining notes are on the crystal's structure and ground state.", "The magnetic order is undecided, since the lowest states are too close to rank with confidence."]}, "run_times": {"this_property": ["r²SCAN single point with force-theorem magnetic anisotropy (13 atoms, 5×5×5 k-mesh, spin-polarised): 2.6 min on 4 vCPUs (AMD EPYC)."]}}